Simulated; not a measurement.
{"formula": "Y2Si4CN6", "space_group": "P2_1/c", "property": "relaxed structure and formation energy", "method": {"name": "r²SCAN", "program": "dft", "known_error": "On compounds other than oxides and halides in our tests, it missed measured formation enthalpies by 0.06 eV per atom and volumes by 1.6% on average. Its competing phases and elements may have used any of our builds. Put on one zero, their energies agreed within 0.13 meV per atom in nine of ten, but about one magnetic run in fifty ended in another state."}, "notes": ["A learned potential took the relaxation's first steps, and DFT finished it. No distortion of lower symmetry was looked for, except any that an order of spins or orbitals brings, so the crystal may be unstable against one.", "The hull is built from a list of measured and predicted phases of these elements, in the same method. Most of those were relaxed by a learned potential and then loosely by DFT, which in a few left the potential's cell as it was.", "In our tests the cohesive energies of 22 transition metals missed by 0.4 eV per atom on average, and a compound carries its elements' errors in proportion.", "A label such as Y1 counts that element's sites, in the structure's order.", "Our list of phases has no other structure of this formula, so none was compared.", "The gap in r²SCAN is typically 20 to 30% too narrow, by our tests."], "values": {"formation_energy_eV_per_atom": -1.412, "energy_above_hull_meV_per_atom": 0, "cohesive_energy_eV_per_atom": 6.28, "band_gap_eV": 3.58, "gap_is_direct": false, "least_direct_gap_eV": 3.63, "density_g_per_cm3": 4.23, "volume_Å3_per_atom": 11.67, "magnetic_order": "none", "dimensions_of_bonding": 3, "is_polar": false, "nearest_neighbours_Å": {"Si–N": 1.72, "Si–C": 1.87, "Y–N": 2.33}, "neighbours": {"Y1": "6 N at 2.34 to 2.59 Å, 11 Si at 3.12 to 3.64 Å and 3 Y (1 at 3.44, 1 at 3.68 and 1 at 3.71 Å) [1 more N at 3.39 Å]", "Y2": "6 N (5 at 2.33 to 2.55 and 1 at 2.88 Å), 6 Si at 3.10 to 3.42 Å and 3 Y (1 at 3.44, 1 at 3.65 and 1 at 3.68 Å) [2 more N at 3.28 to 3.30 Å]", "Si1, Si3 and Si4": "3 N at 1.72 to 1.76 Å and 1 C at 1.87 to 1.91 Å [SiN₃C tetrahedron, angles 104 to 114°]", "Si2": "3 N (1 at 1.72, 1 at 1.73 and 1 at 1.75 Å), 1 C at 1.90 Å, 5 Si at 2.89 to 3.04 Å and 1 Y at 3.10 Å [SiN₃C tetrahedron, angles 103 to 114°]", "C": "4 Si (1 at 1.87, 2 at 1.90 and 1 at 1.91 Å)", "N1, N2, N3, N4 and N5": "2 Si at 1.73 to 1.76 Å (112 to 120° apart) and 2 Y at 2.33 to 2.59 Å", "N6": "2 Si at 1.72 Å (124° apart) and 2 Y at 2.34 and 2.88 Å"}, "lowest_mixture_of_other_formulas": [{"formula": "Y3Si6N11", "space_group": "P4bm", "share_of_atoms": 0.769, "formation_energy_eV_per_atom": -1.534, "structure_is_from": "the Materials Project"}, {"formula": "SiC", "space_group": "P6_3mc", "share_of_atoms": 0.154, "formation_energy_eV_per_atom": -0.3, "structure_is_from": "the Materials Project"}, {"formula": "YN", "space_group": "Fm-3m", "share_of_atoms": 0.077, "formation_energy_eV_per_atom": -1.959, "structure_is_from": "the Materials Project"}], "energy_above_that_mixture_meV_per_atom": -35}, "measured": ["Measured: density 4.23 g/cm³ (X-ray density)."], "structure": {"cell": {"a": 5.921, "b": 9.922, "c": 11.882, "beta": 119.63}, "sites": [["Y", "4e", 0.1562, 0.0875, 0.4185], ["Y", "4e", 0.1703, 0.066, 0.9053], ["Si", "4e", 0.1772, 0.2276, 0.659], ["Si", "4e", 0.2993, 0.706, 0.8238], ["Si", "4e", 0.3362, 0.7119, 0.5792], ["Si", "4e", 0.495, 0.5205, 0.2496], ["C", "4e", 0.4762, 0.7085, 0.2466], ["N", "4e", 0.0037, 0.2097, 0.0018], ["N", "4e", 0.0184, 0.2378, 0.2455], ["N", "4e", 0.2015, 0.054, 0.6371], ["N", "4e", 0.2603, 0.5361, 0.7788], ["N", "4e", 0.4405, 0.5441, 0.6016], ["N", "4e", 0.4614, 0.7155, 0.9901]], "relaxed_in": "r²SCAN", "before_relaxation": {"source": "a calculated one from the Materials Project", "space_group": "P2_1/c", "cell": {"a": 5.923, "b": 9.923, "c": 11.881, "beta": 119.62}, "sites": [["Y", "4e", 0.156, 0.087, 0.4182], ["Y", "4e", 0.1708, 0.0666, 0.9055], ["Si", "4e", 0.1773, 0.2274, 0.6588], ["Si", "4e", 0.299, 0.706, 0.8239], ["Si", "4e", 0.336, 0.7124, 0.5794], ["Si", "4e", 0.4959, 0.5204, 0.25], ["C", "4e", 0.4765, 0.7083, 0.2471], ["N", "4e", 0.0037, 0.2107, 0.0013], ["N", "4e", 0.0184, 0.2376, 0.245], ["N", "4e", 0.2024, 0.0538, 0.6373], ["N", "4e", 0.2594, 0.5364, 0.7782], ["N", "4e", 0.4396, 0.5445, 0.6012], ["N", "4e", 0.461, 0.7146, 0.9903]]}}, "notes_on_the_results": {"notes": ["Through its 6 N, Y1 shares a face with 1 Y, edges with 1 Y and 1 Si, and corners with 1 Y (Y–N–Y 100°) and 10 Si. Through its 6 N, Y2 shares a face with 1 Y, edges with 1 Y and 2 Si, and corners with 1 Y (Y–N–Y 100°) and 8 Si. Through their 1 C and 3 N, Si1 to Si3 each share an edge with 1 Y, and corners with 4 Y and 6 Si (Si–N/C–Si 105 to 124°). Through its 1 C and 3 N, Si4 shares corners with 6 Y and 6 Si (Si–N/C–Si 107 to 119°).", "The formation energy is relative to hcp Y (ferromagnetic in r²SCAN, unlike the real metal; the moments lower that metal by about 40 meV per Y atom), diamond Si, graphite and N₂ molecules.", "The relaxed crystal is itself among the listed phases, one from the Materials Project, and the Materials Project or the COD lists a sample in its space group.", "No moments survive from a start with parallel spins.", "The band gap is indirect, from a point near k = (0.5, 0.11, 0) to Γ. The least direct gap lies at Γ. Here k is in the reciprocal axes of the conventional cell."]}, "run_times": {"relaxation_and_ground_state": ["The learned potential PET-MAD, first guess at the structure, which DFT may not use (52 atoms): 15 s on 4 vCPUs (AMD EPYC).", "r²SCAN single point, 2 runs (52 atoms): 17 s (16 k-points, spin-polarised) and 23 s (60 k-points) on 16 vCPUs (AMD EPYC).", "r²SCAN relaxation (52 atoms, 16 k-points, 6 steps): 14 s on 16 vCPUs (AMD EPYC).", "r²SCAN single point with band energies, 3 runs (52 atoms, 16 k-points): from 12 s (bands at 9 k-points) to 25 s (bands at 69 k-points) on 16 vCPUs (AMD EPYC), summing to 50 s.", "Together these used 29 vCPU-minutes."]}}